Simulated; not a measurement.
{"formula": "CdGa2Te4", "space_group": "I-4", "property": "lattice thermal conductivity", "of": {"temperature_K": 300}, "method": {"name": "the phonons' Boltzmann equation with three-phonon, four-phonon and isotope scattering, and wave-like tunnelling between branches, on forces from r²SCAN+rVV10", "program": "The DFT code, phono3py 4.13 and FourPhonon 1.3, with our own scripts for the force constants", "known_error": "In our test of r²SCAN near 300 K on 44 crystals that are bonded in three dimensions, it lay typically 13% above single crystals' measured values and 50% above polycrystals', and one in ten was off by a factor of 2."}, "notes": ["The conductivity is a mean over directions, for the perfect lattice as it is at 0 K, whether or not that survives to this temperature.", "The force constants were fitted to the forces in 206 randomly displaced supercells, with Born charges found by perturbation theory with r²SCAN.", "The strongest bonds set the cubic forces' share, which says little of a loosely held atom.", "The carriers' medians are weighted by the heat that each mode carries, and that of the free path needn't be the product of the other two. These medians follow whichever modes still carry the heat, so more scattering can raise them.", "Branches are counted from the lowest at each wavevector.", "The phonons' mesh has 1,694 wavevectors, and a listed mode's share of the heat is that of all its equivalent wavevectors together. The modes nearest Γ also stand for the longer waves that the mesh misses, so their shares, and those of the lowest frequencies, depend on the mesh.", "Tunnelling between branches is in the conductivity, and is left out of the shares of the heat and of the medians.", "The grains' walls are taken to scatter every phonon. The values by axis within one grain include tunnelling.", "An element's sites are numbered in the order in which the structure lists them.", "Wavevectors q are in the reciprocal axes of the conventional cell.", "The values leave out spin–orbit coupling.", "The remaining notes are on the crystal's structure and ground state.", "The gap in r²SCAN+rVV10 is typically 20 to 30% too narrow, by our tests.", "With spin–orbit coupling a gap in r²SCAN+rVV10 is usually too narrow, so it needn't be nearer the real one than the gap without."], "values": {"conductivity_W_per_m_K": 3.5, "conductivity_by_axis_W_per_m_K": {"a": 3.3, "b": 3.3, "c": 3.8}, "isotopically_pure_conductivity_W_per_m_K": 3.5, "conductivity_in_100_nm_grains_W_per_m_K": 1.9, "conductivity_by_axis_within_one_100_nm_grain_W_per_m_K": {"a": 1.9, "b": 1.9, "c": 2.1}, "frequency_below_which_heat_is_carried_in_100_nm_grains_cm-1": {"50%": 34, "90%": 69}, "percent_of_heat_by_the_lowest_three_branches_in_100_nm_grains": 75, "lattice_thermal_diffusivity_mm2_per_s": 2.8, "isochoric_heat_capacity_MJ_per_m3_K": 1.25, "heat_carriers": {"median_free_path_nm": 78, "median_speed_km_per_s": 1.6, "median_lifetime_ps": 47, "percent_of_heat_capacity_that_carries_half_the_heat": 1.2}, "frequency_below_which_heat_is_carried_cm-1": {"50%": 28, "90%": 57}, "percent_of_heat_by_frequency_cm-1": {"0 to 10": 7, "10 to 20": 22, "20 to 30": 27, "30 to 40": 23, "40 to 50": 9, "50 to 60": 4, "60 to 70": 3, "70 to 80": 1, "over 80": 4}, "percent_of_heat_by_branch": {"1": 34, "2": 28, "3": 23, "4": 2, "5": 2, "6": 3, "7 to 21": 7}, "modes_that_carry_the_most_heat": [{"branch": 3, "at": "q = (1/11, 0, 0)", "equivalent_wavevectors": 4, "frequency_cm-1": 14, "speed_km_per_s": 2.9, "lifetime_ps": 160, "percent_of_heat": 3.3}, {"branch": 3, "at": "q = (1/11, 0, 1/7)", "equivalent_wavevectors": 8, "frequency_cm-1": 21, "speed_km_per_s": 3.2, "lifetime_ps": 64, "percent_of_heat": 2.6}, {"branch": 1, "at": "q = (1/11, 0, 1/7)", "equivalent_wavevectors": 8, "frequency_cm-1": 8, "speed_km_per_s": 1.4, "lifetime_ps": 290, "percent_of_heat": 2.4}, {"branch": 1, "at": "q = (1/11, 0, 0)", "equivalent_wavevectors": 4, "frequency_cm-1": 9, "speed_km_per_s": 1.9, "lifetime_ps": 240, "percent_of_heat": 2.2}, {"branch": 2, "at": "q = (1/11, 0, 0)", "equivalent_wavevectors": 4, "frequency_cm-1": 10, "speed_km_per_s": 2.1, "lifetime_ps": 190, "percent_of_heat": 2.1}, {"branch": 3, "at": "q = (0, 0, 1/7)", "equivalent_wavevectors": 2, "frequency_cm-1": 12, "speed_km_per_s": 2.9, "lifetime_ps": 240, "percent_of_heat": 2.0}, {"branch": 2, "at": "q = (1/11, 0, 1/7)", "equivalent_wavevectors": 8, "frequency_cm-1": 14, "speed_km_per_s": 2.1, "lifetime_ps": 110, "percent_of_heat": 1.9}, {"branch": 1, "at": "q = (1/11, 1/11, 1/7)", "equivalent_wavevectors": 8, "frequency_cm-1": 13, "speed_km_per_s": 1.9, "lifetime_ps": 150, "percent_of_heat": 1.9}], "heat_capacity_weighted_anharmonic_linewidth_percent_of_frequency": 1.0, "cubic_forces_at_classical_thermal_displacements_percent_of_harmonic": 19, "four_phonon_percent_of_heat_carrying_phonons_scattering": 10, "tunnelling_percent_of_conductivity": 1}, "structure": {"cell": {"a": 6.166, "c": 11.767}, "sites": [["Cd", "2a", 0, 0, 0], ["Ga", "2b", 0, 0, 0.5], ["Ga", "2c", 0, 0.5, 0.25], ["Te", "8g", 0.2238, 0.2481, 0.6386]], "relaxed_in": "r²SCAN+rVV10", "starting_structure": "a measured one from the Crystallography Open Database"}, "ground_state": {"method": "r²SCAN+rVV10", "program": "dft", "energy_above_hull_meV_per_atom": 0, "magnetic_order": "none"}, "notes_on_the_results": {"notes": ["The conductivity would be 12% higher without four-phonon scattering, and 1% lower in the relaxation-time approximation.", "Our own correction for the longest sound waves, which phono3py's mesh samples poorly, gives 10% of the conductivity.", "By the fitted force constants, the lowest optical mode at Γ is 51 cm⁻¹, moving the atoms mostly perpendicular to c, with 61% of its kinetic energy on Te and 30% on Cd; and the lowest mode of the waves that double the cell, at q = (1/2, 1/2, 0), is 32 cm⁻¹, with 60% of its kinetic energy on Te, 21% on Cd and 18% on Ga (12% on Ga2). Under 40 cm⁻¹ the fit can be off by tens of cm⁻¹, and can hide a weak instability. A mode can be low because its atoms are heavy, so these shares needn't show which atom is held most loosely.", "A separate calculation of its harmonic spectrum, by frozen waves, found no imaginary mode at its own wavevectors."]}, "run_times": {"this_property": ["Drawing of randomly displaced supercells: 2 s on 4 vCPUs (AMD EPYC).", "r²SCAN+rVV10 single point, 210 runs: from 11 s (21 atoms, 9 k-points) to 2.8 min (28 atoms, 12 k-points) on 4 vCPUs, summing to 1.9 h.", "r²SCAN DFPT permittivity and Born charges with their ground state (7 atoms, 75 k-points, 7×7×7 k-mesh for the density and further k-points of its own for the field's response): 98 s on 4 vCPUs (AMD EPYC 9R45).", "phono3py and FourPhonon, phonon Boltzmann transport with three-phonon scattering and randomly sampled four-phonon processes, after a fit of force constants to given forces (7 atoms, 1,694 three-phonon q-points): 4.0 min on 16 vCPUs (AMD EPYC).", "Together these used 8.7 vCPU-hours."]}}